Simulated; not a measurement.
{"formula": "SrRh3B2", "space_group": "P6/mmm", "property": "electric field gradients and quadrupole couplings", "method": {"name": "r²SCAN", "program": "dft", "known_error": "In our tests on 74 crystals, 83 quadrupole couplings of various elements lay typically 10% from the measured ones, and within 25% four times in five, though small ones can be far off."}, "notes": ["The gradients are for atoms at rest. Vzz is the tensor's principal value of largest size. A coupling is the size of eQVzz/h, for the isotope's tabulated quadrupole moment Q (Stone, IAEA, INDC(NDS)-0833, 2021)."], "caution": "Some of these results are doubtful; see the notes after them.", "values": {"sites": {"Sr": {"Vzz_1e21_V_per_m2": 18.1, "asymmetry": 0.0, "isotope": "87Sr", "quadrupole_coupling_size_MHz": 134, "highest_NQR_line_MHz": 22.3}, "Rh": {"Vzz_1e21_V_per_m2": -1.84, "asymmetry": 0.5}, "B": {"Vzz_1e21_V_per_m2": 0.15, "asymmetry": 0.0, "Vzz_axis": "along c", "isotope": "11B", "quadrupole_coupling_size_MHz": 0.151, "highest_NQR_line_MHz": 0.075}}}, "structure": {"cell": {"a": 5.642, "c": 2.932}, "sites": [["Sr", "1a", 0, 0, 0], ["Rh", "3g", 0.5, 0, 0.5], ["B", "2c", "1/3", "2/3", 0]], "relaxed_in": "r²SCAN", "starting_structure": "a calculated one, made by putting other elements into a structure from the Materials Project or the Crystallography Open Database and relaxing it with the learned potential PET-OMat"}, "ground_state": {"method": "r²SCAN", "program": "dft", "energy_above_hull_meV_per_atom": 0, "magnetic_order": "none"}, "notes_on_the_results": {"notes": ["By Löwdin's projections, B's p orbital along the axis of Vzz holds 0.79 electrons, and the two across it 0.84 each on average. These counts move charge from anions to cations, so they compare only between sites with like neighbours, and to about 0.03 electron. In our tests an imbalance of under 0.2 electron followed the gradient poorly.", "At Sr and Rh, a coarser mesh of k-points may change the gradient by up to a quarter, or by 0.04 × 10²¹ V/m² where it is small."]}, "run_times": {"this_property": ["r²SCAN single point with electric field gradients (6 atoms, 6,300 k-points): 7 s on 16 vCPUs (AMD EPYC).", "r²SCAN single point with electric field gradients (6 atoms, 2,662 k-points): 14 s on 4 vCPUs (AMD EPYC).", "r²SCAN single point (6 atoms, 1,377 k-points): 12 s on 4 vCPUs (AMD EPYC).", "Together these used 3.6 vCPU-minutes."]}}